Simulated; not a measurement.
{"formula": "Zr6SnO2F22", "space_group": "P6_3mc", "property": "spin–orbit splittings at the band edges", "method": {"name": "r²SCAN with spin–orbit coupling", "program": "dft", "known_error": "In our tests on 11 semiconductors with no atom heavier than tellurium, r²SCAN's split-off energies were typically 5% under the measured ones (in Carrier and Wei, arXiv:cond-mat/0403409), while its gaps are usually too narrow, and its spin splittings have had only one test against measurement (Sakano et al., arXiv:1205.3005)."}, "notes": ["The bands, and so the gap, were made self-consistent with spin–orbit coupling, with no atom moved.", "Coordinates of k are in the reciprocal axes of the conventional cell.", "The remaining notes are on the crystal's structure and ground state.", "The gap of a halide in r²SCAN is typically 25 to 35% too narrow, by our tests."], "values": {"r²SCAN_gap_without_the_coupling_eV": 5.17, "r²SCAN_gap_with_the_coupling_eV": 5.16, "valence_top_at": "K", "conduction_bottom_at": "near k = (0.5, 0, 0.33)", "valence_spin_splitting_meV": 0, "conduction_spin_splitting_meV": 0}, "structure": {"cell": {"a": 7.523, "c": 15.047}, "sites": [["Zr", "6c", 0.1717, 0.8283, 0], ["Zr", "6c", 0.18, 0.82, 0.2771], ["Sn", "2b", "1/3", "2/3", 0.6166], ["O", "2b", "1/3", "2/3", 0.3075], ["O", "2b", "1/3", "2/3", 0.9838], ["F", "2a", 0, 0, 0.4331], ["F", "6c", 0.1131, 0.8869, 0.7454], ["F", "6c", 0.1231, 0.8769, 0.5527], ["F", "6c", 0.1967, 0.8033, 0.1388], ["F", "6c", 0.4873, 0.5127, 0.5362], ["F", "6c", 0.4969, 0.5031, 0.7408], ["F", "12d", 0.0021, 0.3308, 0.3903]], "relaxed_in": "r²SCAN", "starting_structure": "a guess, made by putting other elements into another crystal's structure, and relaxing or resizing it with learned potentials"}, "ground_state": {"method": "r²SCAN", "program": "dft", "energy_above_hull_meV_per_atom": 0, "magnetic_order": "none"}, "notes_on_the_results": {"notes": ["Without the coupling, neither edge is a threefold level that lies clear of the other bands, so no split-off energy is given.", "Spins at the valence edge: the band's two branches lie within 1 meV of each other. The edge is a valley away from the k-points at which time reversal makes them meet, so it has no linear coefficient.", "Spins at the conduction edge: the band's two branches lie within 1 meV of each other. The edge lies 0.070 Å⁻¹ from L, where time reversal makes them meet, and 4.6 meV lower than the band there. That is more than the splitting, so the edge has been moved by something else, and no linear coefficient describes it."]}, "run_times": {"this_property": ["r²SCAN+SOC single point with band energies (62 atoms, 18 k-points, with a search for the band edges over many further k-points): 3.9 min on 16 vCPUs (AMD EPYC)."]}}